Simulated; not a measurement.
{"formula": "BaMnSn2F8", "space_group": "P-1", "property": "refractive index and optical absorption", "method": {"name": "r²SCAN+U+rVV10 by independent particles, moved to HSE06's gap, without excitons, local fields, phonons or spin–orbit coupling", "program": "dft", "known_error": "We have no test on magnets, and in our tests on 54 other crystals with direct gaps over 1.2 eV, it missed the refractive index measured below the gap by 3% on average."}, "notes": ["In a magnet one shift for all transitions is crude, and those within an ion's own shell, which colour many such crystals, are missing. Local fields would lower the index and the absorption most for light polarised perpendicular to its layers. In our tests on four layered semiconductors, that index less the one within the layers was 0.2 to 0.6 too high, so a large birefringence may be half the real one, and a small one many times too small or of the wrong sign.", "The onsets share the error of HSE06's gap. We have no test on such salts of divalent manganese, and in our tests on ten ionic halides without moments, to which it gave 4 to 6 eV, HSE06 was 1.1 to 2.6 eV narrower than the measured band gap.", "The remaining notes are on the crystal's structure and ground state.", "In our tests on five chlorides and bromides, the gap in r²SCAN with a U was up to 1.5 eV too narrow. We have tested no fluoride, whose gap may be several eV too narrow.", "r²SCAN+U+rVV10 can choose the wrong magnetic order, or give one to a crystal that really has none."], "caution": "The crystal's structure or ground state is in some doubt; see the notes after the results.", "structure": {"cell": {"a": 4.481, "b": 5.955, "c": 7.242, "alpha": 91.13, "beta": 105.02, "gamma": 87.89}, "sites": [["Ba", "1a", 0, 0, 0], ["Mn", "1b", 0, 0, 0.5], ["Sn", "2i", 0.388, 0.4416, 0.7176], ["F", "2i", 0.0446, 0.7141, 0.2899], ["F", "2i", -0.0284, 0.7516, 0.6881], ["F", "2i", 0.4418, 0.0695, 0.6757], ["F", "2i", 0.5085, 0.7145, 0.0038]], "relaxed_in": "r²SCAN+U+rVV10 (U = 1.7 eV on Mn)", "starting_structure": "a calculated one from the Alexandria database"}, "values": {"refractive_index_at_long_wavelengths": 1.74, "electronic_permittivity": 3.02, "refractive_index_at_589_nm": 1.77, "refractive_index_at_589_nm_by_polarisation": {"at 14° from b": 1.74, "at 22° from a": 1.75, "at 3° from c": 1.83}, "birefringence_at_long_wavelengths": 0.072, "birefringence_at_589_nm": 0.092, "abbe_number": 29, "onset_of_direct_absorption_at_1_per_μm_eV": 4.74, "onset_above_band_gap_eV": 0.21, "onset_of_direct_absorption_at_10_per_μm_eV": 5.02, "direct_absorption_at_589_nm_per_μm": 0, "efficiency_of_an_ideal_solar_cell_0.5_μm_thick_by_direct_absorption_percent": 0.0}, "ground_state": {"method": "r²SCAN+U+rVV10", "program": "dft", "energy_above_hull_meV_per_atom": 76, "magnetic_order": "antiferromagnetic"}, "notes_on_the_results": {"notes": ["Every transition is moved up by 1.03 eV, which makes the least direct gap 4.61 eV, as in HSE06. The band gap in HSE06 is 4.52 eV, and without phonons nothing is absorbed between the two.", "The transition across r²SCAN+U+rVV10's least direct gap is forbidden or nearly so: its Kane energy 2|p|²/m is under 0.01 eV. The first transition at that point whose mean Kane energy is 1 eV or more lies 0.77 eV higher.", "Some polarisation reaches 1 per μm at 4.71 eV, and at 4.97 eV all of them do, a spread of 0.26 eV. The first polarisation lies along c and the last at 35° from a, 77° apart.", "Up to 12 eV, the mean ε₂, smoothed by 0.1 eV, has peaks of 2.8 at 5.3 eV, 2.4 at 6.4 eV, 2.7 at 8.1 eV and 2.4 at 8.9 eV.", "The remaining notes are on the crystal's structure and ground state.", "The crystal's relaxation moved far from the starting structure."]}, "run_times": {"this_property": ["HSE06 single point with band energies (24 atoms, 18 k-points, bands at 7 k-points, spin-polarised): 66 s on 16 vCPUs (AMD EPYC).", "r²SCAN+U+rVV10 single point with independent-particle optics (24 atoms, 5×5×5 k-mesh, 207 bands, k·p interpolation between the k-points, spin-polarised): 2.5 min on 16 vCPUs (AMD EPYC).", "r²SCAN+U+rVV10 single point with independent-particle optics (24 atoms, 5×5×5 k-mesh, 1 k-point for the optics, 64 empty bands, spin-polarised): 79 s on 16 vCPUs (AMD EPYC).", "Together these used 79 vCPU-minutes."]}}